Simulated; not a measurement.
{"formula": "SrCa3Rh", "space_group": "Pm-3m", "property": "plasma frequency and Fermi velocity", "method": {"name": "r²SCAN", "program": "The DFT code and BoltzTraP2 26.3.1", "known_error": "In our tests on 28 metals, its plasma frequencies missed the measured ones by 13% in the median and were mostly too high, most of all in the magnets Fe and FeSn, at 1.7 and 2.6 times the measured."}, "notes": ["BoltzTraP2 interpolated the bands from 330 irreducible k-points. The sums over the Fermi surface are at 300 K, without spin–orbit coupling. The plasma frequency is Drude's, unscreened. All electrons are taken to have one mean free path λ, which isn't calculated. Correlations that make electrons heavier are left out.", "These are the figures of the magnetic order that is given, and can change much with that order."], "caution": "The crystal's structure or ground state is in some doubt; see the notes after the results.", "values": {"plasma_frequency_eV": 3.21, "rms_fermi_velocity_1e5_m_per_s": 4.15, "resistivity_times_mean_free_path_1e-16_ohm_m2": 22.8, "spin_polarisation_of_current_percent": -38}, "structure": {"cell": {"a": 5.649}, "sites": [["Sr", "1a", 0, 0, 0], ["Ca", "3c", 0, 0.5, 0.5], ["Rh", "1b", 0.5, 0.5, 0.5]], "relaxed_in": "r²SCAN", "starting_structure": "a calculated one from the Alexandria database"}, "ground_state": {"method": "r²SCAN", "program": "dft", "energy_above_hull_meV_per_atom": 35, "magnetic_order": "ferromagnetic", "kind_of_order_is_decided_in_this_method": false}, "notes_on_the_results": {"notes": ["The mean plasma frequency is 1.78 eV for the majority spin and 2.67 eV for the minority spin, which add in squares. In these sums the two spins have 0.50 and 0.32 states per eV and atom, with root-mean-square velocities of 2.96 and 5.51 × 10⁵ m/s. With one relaxation time, the current's spin polarisation is 38%, in favour of the minority spin.", "The remaining notes are on the crystal's structure and ground state.", "The magnetic order is undecided, since a rougher run with opposed spins, which are slight within the atomic spheres, ended near or below parallel spins and wasn't followed up. DFT often gives a metal weak moments that the real one lacks, so this one's may not be real."]}, "run_times": {"this_property": ["r²SCAN single point with band energies, 2 runs (5 atoms, 500 k-points, spin-polarised): 32 s (bands at 28 k-points) and 40 s (bands at 60 k-points) on 4 vCPUs (Intel Xeon).", "r²SCAN single point with band energies, 5 runs (5 atoms, 500 k-points, spin-polarised): from 7 s (bands at 140 k-points) to 22 s (bands at 320 k-points) on 16 vCPUs, summing to 75 s.", "BoltzTraP2, band interpolation and Boltzmann transport, 4 runs (5 atoms): from 6 s (8 bands, 28 irreducible k-points) to 8 s (10 bands, 330 irreducible k-points) on 4 vCPUs (Intel Xeon), summing to 28 s.", "Together these used 27 vCPU-minutes."]}}